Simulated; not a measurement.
{"material": "amorphous Ge₁₃Se₅₂Te₃₅", "family": "infrared chalcogenide glasses", "design": {"base": "Se", "second": "Ge", "second_percent": 13, "third": "Te", "third_percent": 35, "fourth": null, "fourth_percent": 0}, "nominal_atomic_percent": {"Ge": 13.0, "Se": 52.0, "Te": 35.0}, "method": "One cell of this glass, which learned potentials quenched from the melt and DFT then relaxed. One cell's values scatter about the glass's. The melts were cooled under a load, which was chosen to bring six trial glasses near their measured densities. So fast a quench leaves more disorder than a real glass has, and the composition may really crystallise or unmix. VASP then calculated the cells in r²SCAN+rVV10 at one k-point, without spin. A cell counts as relaxed if no force is over 0.15 eV/Å. A learned potential proposes how the ions follow a strain or a field, and directions in which it slides are pinned. That can leave one cell's modulus a fifth too high. The moduli are Voigt's averages, an upper bound. Neighbours are counted within 0.4 Å of the sum of their covalent radii but not across four-membered rings, and their means are over the atoms. The mean bond length averages each kind of bond's median. The formation energy is from the elements' crystals and molecules, whose runs had their own cutoff and k-meshes, with no correction. The electrons' responses are plain r²SCAN's. The spectrum is of independent electrons on a finer mesh, with the empty bands raised by HSE06's shift. Tauc's line is fitted where α is 100,000 to 400,000 per cm. The index is at 1550 nm, from that spectrum alone. The index leaves out the defects' absorption, below the Tauc gap or under 0.25 eV in r²SCAN. A nearly gapless cell's index can be a fifth from the others'.", "check_against_measurements": {"summary": "Against measurements on chalcogenide films and glasses, this method's mean error, and its root-mean-square error in a change, were: density 3% low and 4% (32 cases, and 1 with no value); Young's modulus 14% low and 20% (32 cases); index 7% high and 11% (18 cases); dielectric constant κ 4% high and 24% (8 cases, and 2 with no value); Tauc gap 22% low and 29% (27 cases). Over amorphous materials of all sorts, they were 1% high and 2% for 50 bond lengths, and 1% high and 13% for 53 coordination numbers. Between like materials the Tauc gap did no better than predicting no change. There were too few cases to judge dielectric constant κ. No formation energy or thermal conductivity was compared.", "properties": {"density": {"bar": "met", "least_change_taken_as_resolved": "10%"}, "Young's modulus": {"bar": "missed, with an error in a change of 20%, against a bar of 13% and 44% for predicting no change", "least_change_taken_as_resolved": "22%"}, "refractive index": {"bar": "missed, with an error in a change of 11%, against a bar of 3.5% and 22% for predicting no change", "least_change_taken_as_resolved": "13%"}, "mean bond length": {"bar": "missed, with an error in a change of 2.7% among films, against a bar of 2% and 22% for predicting no change", "least_change_taken_as_resolved": "4%"}, "mean coordination number": {"bar": "missed, with an error in a change of 13% (15% among films), against a bar of 10% and 69% for predicting no change", "least_change_taken_as_resolved": "17%"}}, "failed": {"Tauc gap, between like materials": "an error in a change of 29%, against a bar of 9% and 24% for predicting no change"}}, "atoms_in_the_cell": {"Ge": 13, "Se": 52, "Te": 35}, "density_g_per_cm3": 4.723, "youngs_modulus_gpa": 12.8, "mean_coordination": 2.32, "mean_bond_length_angstrom": 2.513, "formation_energy_ev_per_atom": -0.018, "static_dielectric_constant": 17.043, "refractive_index": 3.188, "tauc_gap_ev": 0.908, "bulk_modulus_gpa": 12.244, "shear_modulus_gpa": 4.828, "electronic_dielectric_constant": 10.151, "hse06_gap_between_levels_at_gamma_ev": 0.997, "failures": [], "structure_from_the_learned_potential": {"cubic_cell_side_angstrom": 14.882, "positions_angstrom": {"Ge": [[8.207, 9.541, 5.648], [3.829, 10.115, 1.818], [4.695, 10.557, 12.861], [6.222, 12.103, 10.834], [0.706, 7.367, 9.37], [3.067, 5.604, 8.861], [13.28, 8.57, 10.898], [2.428, 12.47, 6.299], [2.104, 9.794, 4.994], [13.781, 7.584, 14.226], [0.771, 8.082, 2.153], [5.057, 2.672, 4.028], [10.487, 8.195, 12.845]], "Se": [[6.999, 11.103, 12.861], [8.473, 11.917, 5.508], [6.105, 0.91, 2.806], [2.497, 10.253, 7.281], [12.021, 10.678, 4.438], [7.762, 11.605, 9.092], [1.145, 5.986, 7.505], [12.024, 3.157, 4.311], [6.297, 8.832, 6.854], [13.386, 13.791, 2.607], [11.875, 6.385, 13.507], [11.95, 8.46, 5.175], [5.272, 8.574, 0.697], [4.3, 9.648, 4.076], [14.065, 6.293, 10.889], [10.043, 1.019, 3.101], [3.452, 12.272, 13.991], [1.092, 11.86, 4.395], [1.545, 10.082, 1.177], [2.894, 7.545, 10.245], [11.292, 13.476, 11.679], [3.917, 1.278, 14.108], [4.498, 12.345, 1.221], [10.355, 10.137, 14.202], [10.926, 8.775, 10.582], [13.362, 8.193, 1.581], [11.1, 12.457, 7.849], [0.811, 7.883, 4.517], [1.466, 14.253, 7.44], [14.421, 9.407, 9.008], [12.685, 3.519, 8.077], [4.832, 5.657, 7.349], [5.813, 5.996, 2.899], [8.932, 10.168, 2.206], [7.885, 8.54, 3.526], [12.377, 4.277, 2.301], [8.859, 2.919, 7.077], [1.531, 14.556, 11.283], [3.364, 3.431, 2.58], [4.121, 10.986, 10.622], [0.29, 12.591, 11.926], [4.605, 12.935, 5.444], [4.17, 8.341, 13.519], [2.994, 3.582, 10.078], [14.156, 9.531, 12.878], [6.656, 4.439, 4.439], [1.808, 6.116, 1.373], [8.306, 7.301, 13.167], [5.926, 14.432, 11.02], [14.769, 3.022, 11.99], [3.541, 3.607, 13.994], [3.835, 1.926, 5.953]], "Te": [[8.204, 14.601, 9.247], [9.494, 2.3, 14.735], [5.404, 0.072, 6.852], [8.622, 14.591, 13.954], [7.407, 8.943, 9.131], [13.153, 12.038, 6.288], [12.382, 2.687, 13.16], [2.227, 14.827, 2.662], [4.74, 4.401, 11.785], [14.206, 2.934, 1.017], [3.542, 14.424, 9.164], [0.919, 6.008, 13.826], [8.957, 5.909, 0.383], [9.419, 4.434, 11.217], [12.786, 0.519, 0.665], [1.582, 3.755, 4.42], [6.535, 5.388, 9.223], [7.938, 0.462, 4.528], [13.258, 12.502, 10.218], [7.027, 2.421, 8.894], [9.424, 5.435, 6.921], [7.55, 3.053, 12.873], [0.285, 1.218, 4.028], [12.03, 12.047, 13.668], [11.48, 5.65, 8.801], [10.935, 2.174, 10.785], [10.172, 13.145, 0.769], [11.578, 14.246, 4.485], [7.785, 12.317, 3.092], [13.678, 4.456, 5.871], [6.423, 4.896, 0.628], [14.762, 1.302, 10.167], [10.219, 8.666, 7.084], [1.613, 0.462, 14.86], [10.477, 0.103, 7.456]]}}, "structure_relaxed_by_dft": {"cubic_cell_side_angstrom": 14.956, "positions_angstrom": {"Ge": [[8.31, 9.53, 5.615], [3.889, 10.13, 1.77], [4.74, 10.671, 12.864], [6.12, 12.361, 10.788], [0.721, 7.537, 9.392], [2.981, 5.67, 8.814], [13.306, 8.674, 10.923], [2.403, 12.344, 6.416], [2.154, 9.703, 4.944], [13.89, 7.641, 14.224], [0.867, 8.039, 2.072], [5.066, 2.582, 4.14], [10.563, 8.231, 12.934]], "Se": [[7.024, 11.276, 12.743], [8.732, 11.863, 5.421], [6.065, 0.735, 3.003], [2.538, 10.054, 7.252], [12.224, 10.649, 4.412], [7.549, 11.856, 8.937], [1.033, 6.16, 7.502], [11.912, 3.315, 4.369], [6.362, 8.852, 6.807], [13.339, 13.802, 2.561], [11.969, 6.42, 13.547], [12.06, 8.473, 5.241], [5.354, 8.641, 0.616], [4.353, 9.583, 4.023], [14.187, 6.429, 10.929], [10.028, 1.115, 3.176], [3.508, 12.337, 14.079], [1.154, 11.789, 4.411], [1.615, 10.066, 1.111], [2.947, 7.64, 10.189], [11.452, 13.543, 12.068], [3.921, 1.425, 14.266], [4.547, 12.384, 1.255], [10.25, 10.215, 14.199], [10.944, 8.783, 10.636], [13.519, 8.19, 1.526], [11.296, 12.556, 7.818], [0.912, 7.754, 4.432], [1.364, 13.971, 7.666], [14.477, 9.55, 9.056], [12.778, 3.586, 8.037], [4.7, 5.624, 7.247], [5.934, 5.879, 2.974], [8.651, 10.312, 2.088], [7.961, 8.536, 3.478], [12.367, 4.279, 2.294], [8.896, 2.998, 7.012], [1.642, 14.707, 11.478], [3.399, 3.429, 2.715], [4.002, 11.218, 10.679], [0.432, 12.636, 11.965], [4.582, 12.885, 5.573], [4.251, 8.443, 13.5], [2.831, 3.715, 10.153], [14.087, 9.662, 12.93], [6.793, 4.267, 4.442], [1.818, 6.055, 1.227], [8.422, 7.281, 13.365], [5.781, 14.681, 11.043], [14.912, 3.074, 12.133], [3.66, 3.779, 14.103], [3.877, 1.847, 6.099]], "Te": [[8.638, 14.814, 9.322], [9.55, 2.438, 14.819], [5.398, 14.917, 6.946], [8.596, 14.776, 14.09], [7.39, 9.26, 9.077], [13.311, 12.084, 6.225], [12.521, 2.776, 13.288], [2.225, 14.877, 2.725], [4.74, 4.368, 11.74], [14.272, 2.886, 1.209], [3.597, 14.515, 9.305], [0.964, 6.112, 13.729], [9.14, 5.785, 0.421], [9.519, 4.408, 11.211], [12.861, 0.512, 0.659], [1.543, 3.735, 4.491], [6.418, 5.227, 9.087], [8.013, 0.485, 4.653], [13.368, 12.692, 10.455], [7.097, 2.39, 8.836], [9.431, 5.512, 7.024], [7.668, 3.038, 12.858], [0.381, 1.127, 4.247], [11.988, 12.128, 14.096], [11.584, 5.697, 8.81], [11.119, 2.187, 10.932], [9.75, 13.163, 0.952], [11.559, 14.313, 4.421], [7.544, 12.357, 3.194], [13.728, 4.511, 5.823], [6.49, 4.954, 0.639], [14.892, 1.298, 10.355], [10.31, 8.771, 7.132], [1.642, 0.57, 0.043], [10.669, 0.155, 7.468]]}}, "run_times": ["melt and quench on a learned NEP in LAMMPS, and an anneal on PET-MAD-S 1.6, 6 runs (100 atoms): 629 to 913 s each on 4 vCPUs (AMD EPYC, Intel Xeon).", "r²SCAN+rVV10 relaxation in VASP, 6 runs (100 atoms): 681 to 3,187 s each on 16 vCPUs (AMD EPYC, Intel Xeon).", "r²SCAN response to a field in VASP, with no result, 2 runs: 131 to 3,984 s each on 16 vCPUs (AMD EPYC, Intel Xeon).", "r²SCAN+rVV10 elastic constants in VASP, 6 runs (100 atoms): 901 to 1,579 s each on 16 vCPUs (AMD EPYC, Intel Xeon).", "HSE06 levels in VASP, 4 runs (100 atoms): 192 to 263 s each on 16 vCPUs (AMD EPYC, Intel Xeon).", "r²SCAN optical spectrum in VASP, 4 runs (100 atoms): 453 to 803 s each on 16 vCPUs (AMD EPYC, Intel Xeon).", "r²SCAN response to a field in VASP, 2 runs (100 atoms): 2,876 to 6,199 s each on 16 vCPUs (AMD EPYC).", "r²SCAN+rVV10 force constants in VASP, 2 runs (100 atoms): 690 to 1,018 s each on 16 vCPUs (AMD EPYC, Intel Xeon)."]}